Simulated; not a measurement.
{"formula": "Au5GaSn", "space_group": "P4/mmm", "property": "optical response and colour of a metal", "method": {"name": "r²SCAN", "program": "our DFT code", "known_error": "In our tests on 21 metals, its reflectance near 633 nm missed the measured one by 4 percentage points in the median, but by 19 to 28 in copper, TiN and AuAl₂, and in an earlier test by 38 in VN."}, "notes": ["The spectrum is that of independent particles, without local fields or spin–orbit coupling. The free electrons' damping isn't calculated, but taken as 0.1 eV. The transitions between bands are smeared by 0.1 eV, and their lifetimes, which would smooth peaks and dips, are left out.", "A reflectance is a flat surface's at normal incidence, and the colour is that of its mirror reflection in daylight. They and ε are means over polarisations. The film is free-standing and has that mean ε, and the sunlight is AM1.5G. The sphere is far smaller than the wavelength, and a value for a range is a mean over photon energy.", "r²SCAN puts the filled d bands of Au too high, so any transitions from them begin too low, in a true metal by some tenths of an eV.", "The lowest plasmon is taken as the first energy at which ε₁ rises through zero with an ε₂ under 2, or under 5 if that zero is sharp."], "structure": {"cell": {"a": 4.218, "c": 7.496}, "sites": [["Au", "1a", 0, 0, 0], ["Au", "4i", 0, 0.5, 0.291], ["Ga", "1d", 0.5, 0.5, 0.5], ["Sn", "1c", 0.5, 0.5, 0]], "relaxed_in": "r²SCAN", "starting_structure": "a calculated one from the Alexandria database"}, "values": {"unscreened_plasma_energy_of_free_electrons_eV": 7.15, "least_unscreened_plasma_energy_over_polarisations_eV": 6.9, "polarisation_of_plasmon_and_onset": "none, as they are those of the mean ε", "lowest_plasmon_eV": null, "interband_onset_eV": null, "reflectance_percent": {"450 nm": 65, "550 nm": 78, "633 nm": 82, "650 nm": 83}, "permittivity_at_633_nm": {"ε1": -20, "ε2": 11}, "interband_ε2": {"0.5 eV": 117, "0.75 eV": 67, "1 eV": 41, "1.25 eV": 31, "1.5 eV": 23, "2 eV": 10, "3 eV": 6.5, "5 eV": 5.5}, "plasmonic_quality_−ε1/ε2_at_633_nm": 1.8, "colour_CIELAB": {"L*": 91, "a*": -2, "b*": 10, "C*": 10}, "sunlight_absorbed_by_an_opaque_piece_percent": 20, "daylight_through_a_10_nm_film_percent": 31, "width_of_hyperbolic_range_eV": 0.0, "absorption_of_a_small_sphere_in_water_um2_per_um3": {"400 to 700 nm": 21, "700 to 1350 nm": 1.9}, "mean_interband_ε2_from_800_to_2500_nm": 51}, "ground_state": {"method": "r²SCAN", "program": "our DFT code", "energy_above_hull_meV_per_atom": 91, "magnetic_order": "none"}, "repeats": [{"of": "a metal's optical spectrum", "report": ["Where the record gives no value, any figure that this repeat has for it isn't a value either.", "Optical spectrum by independent particles, in VASP with r²SCAN, on the structure that r²SCAN relaxed in our DFT code, without local fields or spin–orbit coupling. It takes from our DFT code what the highest bands add to ε₁. The free electrons' damping isn't calculated, but taken as 0.1 eV. VASP smears the transitions by 0.22 eV, against 0.1 in our DFT code, so more of the lowest ones' absorption can show at 0.5 eV.", "The free electrons' plasma energy is 6.91 eV (7.0 across c and 6.7 along c). The mean ε₁ first rises through zero at 10.56 eV, but with an ε₂ of 2.1 that is too damped to count as a plasmon. With such a loss a zero counts only if its width is under a fifth of its energy, and this one's width is more than that energy. The mean ε has no plasmon up to 23 eV.", "The transitions between bands give a mean ε₂ of 122 at 0.5 eV, 45 at 1 eV, 11 at 2 eV, 6.4 at 3 eV and 5.3 at 5 eV. It is already over 1 at 0.3 eV, the lowest energy that is looked at, so no onset is given.", "At 633 nm (1.96 eV) the mean ε is −21 + 12i, so that −ε₁/ε₂ is 1.8, and a flat surface reflects 82%, as a mean over polarisations.", "It reflects 67% at 450 nm, 78% at 550 nm and 82% at 650 nm. In daylight that is a lightness L* of 91, with a* = −1 (red is positive and green negative) and b* = 9 (yellow is positive and blue negative), for a chroma of 9.", "An opaque piece absorbs 20% of sunlight (AM1.5G), and a free film 10 nm thick, with its ε averaged over directions, would pass 30% of daylight.", "A sphere of it in water, far smaller than the wavelength, has a cross-section for absorption, in μm² for each μm³, of 20 from 400 to 700 nm and 1.9 from 700 to 1350 nm, as means over photon energy. It has no strong, clear peak between 0.5 and 5 eV, but rises to 90 by 5 eV. The sphere's plasmon needs ε₁ near −3.5 and a small ε₂.", "From 800 to 2500 nm the transitions between bands give a mean ε₂ of 53. Within that range their ε₂ is 122 at 0.5 eV, 72 at 0.75 eV, 45 at 1 eV, 32 at 1.25 eV and 22 at 1.5 eV.", "Between 0.3 and 8 eV, ε₁ has opposite signs for two polarisations over no range that is 0.05 eV wide, so it isn't hyperbolic.", "These values are from the mean of the spectra on several k-meshes, whose plasma energies are 6.8, 6.9 and 6.9 eV."]}], "notes_on_the_results": {"notes": ["The free electrons' plasma energy is 7.15 eV (7.3 across c and 6.9 along c). The mean ε₁ first rises through zero at 10.52 eV, but with an ε₂ of 2.1 that is too damped to count as a plasmon. With such a loss a zero counts only if its width is under a fifth of its energy, and this one's width is more than that energy. The mean ε has no plasmon up to 23 eV.", "The mean ε₂ of the transitions between bands is already over 1 at 0.3 eV, the lowest energy that is looked at, so no onset is given.", "The absorption of a small sphere of it in water has no strong, clear peak between 0.5 and 5 eV, but rises to 88 μm² per μm³ by 5 eV. The sphere's plasmon needs ε₁ near −3.5 and a small ε₂."]}, "run_times": {"this_property": ["Our DFT code, r²SCAN single point with independent-particle optics (7 atoms, 400 k-points, 100-point k-mesh for the optics, 104 bands, k·p interpolation between the k-points): 65 s on 4 vCPUs (Intel Xeon)."]}}